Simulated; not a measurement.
{"step": "N(CH3)2* → CH3NCH2* + H*", "face": "CoSi(100)", "about": "Part of a network of reactions for the thermal atomic layer deposition of CoSi on itself. The slab was cut from the crystal at rev-vdW-DF2's lattice (a = 4.419 Å), and is 7.5 Å thick, with its lowest 50% of atoms held and Co and Si outermost. In rev-vdW-DF2 it had the lowest surface energy, by only 1 to 3%, of 29 endings of 6 low-index faces that aren't polar, each in its smallest cell, at chemical potentials midway between those of the film's equilibria with its two neighbouring solids. In rev-vdW-DF2's tests of this slab with Cl, CO and an adatom, a finer k-mesh than the energies' moved an energy of adsorption by up to 0.008 eV (0.5%), a wider cell (where the site was the same) by 0.005 eV (0.3%), and more held layers by 0.01 eV (0.7%), where the percentages are of those energies' mean size. The clean slab has no moment in rev-vdW-DF2, but r²SCAN+rVV10 has a magnetic state that is 20 meV an atom lower, which isn't used.", "method": "Plane-wave PAW DFT in our DFT code. rev-vdW-DF2 made the structures and vibrations, from starts that learned potentials proposed, and r²SCAN+rVV10, optB88-vdW and RPBE are single points on those structures. optB88-vdW is close kin to rev-vdW-DF2, so their agreement shows little, and RPBE has no dispersion, so it binds large fragments too weakly. A star marks what is adsorbed. Each fragment is alone in its cell on a clean face, where a film that grows is crowded and rough. Energies are electronic, with no zero-point energy unless they say so. The slab is Co48Si48, with its lowest 48 atoms held, in a cell of 1.17 nm² by 25 Å, with a dipole correction. Its k-mesh is 2×2 shifted for structures and 3×3 for energies, which are extrapolated from a Gaussian smearing of 0.2 eV. Each energy had a search for lower electronic states. rev-vdW-DF2's also tested for a magnet, and the other methods have spin only where it found one. Wavenumbers are with the slab held still, so by the reduced mass the stretch of a bond to one of its atoms is too low, by up to about half where that atom is much the lighter. Reactants and products are each at their lowest found, and apart, from runs that aren't among those timed here. Atoms count as bonded within 1.22 times the sum of their covalent radii plus 0.1 Å, and hollows of different stacking aren't told apart.", "search": "The learned potential PET-MAD began 18 scans and 40 guesses with the bonds half made, and refined the lowest, which it also tried at 24 other places. Another learned potential climbed from 32 copies of the lowest tops. DFT tried 2 of the lowest paths, and a lower one may exist. Moves between sites and conformers are taken to be faster than the step. One calculator jumped between all these structures, which is the likely cause of any warning on its trajectory's energy.", "known_errors": ["Against 15 barriers of small molecules on Ru, Rh, Ir and NiAl, derived from measurements (three are those of functionals that match molecular beams, one of them RPBE), the mean absolute error was 0.41 eV (46% of the mean size) in rev-vdW-DF2, 0.50 (55%) in r²SCAN+rVV10, 0.35 (39%) in optB88-vdW and 0.16 (18%) in RPBE. On average rev-vdW-DF2 put the 7 from the gas 0.56 eV (77%) too low, the 5 splittings on the surface 0.29 eV (31%) too low and the 3 recombinations 0.28 eV (22%) too high. In rev-vdW-DF2, 29 differences between them of over 0.2 eV (0.87 on average) were 58% off, and 86% had the right sign. So rev-vdW-DF2 missed our pass mark (0.2 eV and 25%, with differences under 50% off and 85% right in sign). RPBE met it. Trends between faces are barely tested. No measured case had a halogen, a precursor or a large ligand, or was on Mo or a silicide.", "A random 162 steps were searched again on PET-MAD alone, about three times as hard and from another seed. In rev-vdW-DF2 its top was over 0.1 eV lower (about 14% of a typical barrier) in 24, and that much higher in 11. Only 10 of the lower ones were converged saddles that lead to the products, and those were at most 0.5 eV lower.", "As a test of the program alone, VASP made r²SCAN+rVV10 single points on the same structures for 1099 steps of smaller fragments without spin. Its barriers differed from our DFT code's by a mean 0.004 eV (0.6% of their mean size), and by at most 0.03."], "outcome": "The top is a saddle that was converged on DFT's forces, with a negative curvature along its mode. DFT relaxations from its two sides gave the structures before and after it. Those could stop at 0.05 eV/Å, so either may be a shelf and no true minimum.", "top_above_the_reactants_eV": {"rev-vdW-DF2": 0.79, "r²SCAN+rVV10": 0.74, "optB88-vdW": 0.9, "RPBE": 0.93, "range": "0.19 eV, 23% of their mean size (0.16 eV without RPBE)"}, "reaction_energy_eV": {"rev-vdW-DF2": 0.25, "r²SCAN+rVV10": 0.19, "optB88-vdW": 0.32, "RPBE": 0.37, "range": "0.18 eV, 64% of their mean size (0.13 eV without RPBE)", "signs": "agree"}, "rates": {"about": "By transition-state theory, at kT/h over the highest in free energy of the top and the two sides, with no tunnelling, diffusion or count of equivalent paths. Where two fragments meet, a constant is per site, and is to be multiplied by both coverages. The adsorbate's atoms vibrate harmonically on a rigid slab, with imaginary modes and those under 50 cm⁻¹ raised to that, which understates the entropy of what is loosely bound.", "°C": [200, 300, 400], "forward": {"rev-vdW-DF2_zero_point_change_to_the_top_eV": -0.14, "rev-vdW-DF2_prefactor_over_the_top_at_300_°C_per_s": "4.8e+12", "log10_rate_constant_per_s": {"rev-vdW-DF2": [5.8, 7.0, 7.9], "r²SCAN+rVV10": [6.2, 7.4, 8.2], "optB88-vdW": [4.6, 6.1, 7.1], "RPBE": [4.3, 5.8, 6.9], "range": [1.9, 1.6, 1.3], "range_without_RPBE": [1.6, 1.3, 1.1]}}, "backward": {"rev-vdW-DF2_zero_point_change_to_the_top_eV": -0.01, "rev-vdW-DF2_prefactor_over_the_top_at_300_°C_per_s": "1.2e+13", "log10_rate_constant_per_s": {"rev-vdW-DF2": [7.4, 8.4, 9.2], "r²SCAN+rVV10": [7.3, 8.3, 9.1], "optB88-vdW": [7.0, 8.1, 8.9], "RPBE": [7.3, 8.3, 9.1], "range": [0.4, 0.3, 0.3], "range_without_RPBE": [0.4, 0.3, 0.3]}}}, "in_rev-vdW-DF2": {"apart": {"N(CH3)2*": "N to 1 Co and 1 Si", "CH3NCH2*": "C to 1 Co; N to 1 Co and 1 Si", "H*": "H to 1 Co and 1 Si"}, "along_the_path": {"before": {"eV_against_the_top_on_the_structures_mesh": -0.78, "parting_C6–H8_Å": 1.1, "bonded": "N to 1 Co and 1 Si"}, "top": {"eV_against_the_top_on_the_structures_mesh": 0.0, "parting_C6–H8_Å": 1.67, "bonded": "N to 1 Co and 1 Si; C to 1 Co; H to 1 Co"}, "after": {"eV_against_the_top_on_the_structures_mesh": -0.23, "parting_C6–H8_Å": 2.43, "bonded": "N to 1 Co and 1 Si; C to 1 Co; H to 2 Co"}}, "at_the_top": {"bonds_to_the_slab_Å": {"N5–Si(s)": [1.89], "N5–Co(s)": [2.04], "C6–Co(s)": [2.02], "H8–Co(s)": [1.5]}, "own_bonds_Å": {"C1–H2": 1.1, "C1–H3": 1.1, "C1–H4": 1.1, "C1–N5": 1.47, "N5–C6": 1.4, "C6–H7": 1.09, "C6–H9": 1.1}, "bader_charge_e": -0.57, "bader_charges_e": {"C1": 0.3, "H2": 0.02, "H3": 0.02, "H4": 0.04, "N5": -1.32, "C6": 0.29, "H7": 0.07, "H8": -0.05, "H9": 0.05}, "work_function_eV": {"clean": 4.79, "with_it": 4.06}, "d_band_centre_of_the_bonded_atoms_when_clean_eV": -1.05, "largest_move_of_a_slab_atom_Å": 0.24, "wavenumbers_cm-1": "692i 131 142 163 237 280 347 391 487 518 813 915 1043 1085 1094 1196 1221 1382 1418 1430 1434 1936 2921 2982 2994 3007 3066", "structure_Å": "C1 0.00 0.00 2.42; H2 0.48 -0.41 3.32; H3 -0.74 0.76 2.70; H4 -0.50 -0.81 1.88; N5 1.04 0.59 1.56; C6 1.56 1.82 1.99; H7 2.64 1.96 1.89; H8 0.83 3.10 1.22; H9 1.13 2.19 2.92; Si(s) 1.82 -0.25 0.06; Co(s) 0.73 2.05 0.16"}}, "run_times": ["a search for a fragment's poses with the learned potential PET-MAD (105 atoms): 898 s on 16 vCPUs (AMD EPYC).", "a search for a step's saddles with the learned potential PET-MAD (105 atoms): 1,680 s on 16 vCPUs (AMD EPYC).", "rev-vdW-DF2 search for a saddle and its ends in our DFT code, with the learned potential PET-MAD choosing the steps (105 atoms): 1,039 s on 16 vCPUs (AMD EPYC).", "rev-vdW-DF2 relaxation of a slab in our DFT code (96 atoms): 26 s on 16 vCPUs (AMD EPYC).", "rev-vdW-DF2 single point on a slab in our DFT code, with a search for lower electronic states, 3 runs (96 to 105 atoms): 18 to 667 s each on 16 vCPUs (AMD EPYC).", "r²SCAN+rVV10 single point on a slab in our DFT code, with a search for lower electronic states, 2 runs (96 to 105 atoms): 173 to 227 s each on 16 vCPUs (AMD EPYC).", "optB88-vdW single point on a slab in our DFT code, with a search for lower electronic states, 2 runs (96 to 105 atoms): 42 to 85 s each on 16 vCPUs (AMD EPYC).", "RPBE single point on a slab in our DFT code, with a search for lower electronic states, 2 runs (96 to 105 atoms): 36 to 69 s each on 16 vCPUs (AMD EPYC).", "searches for saddles and their ends with a learned potential, and not DFT (105 atoms): 15 s on one shared H100.", "rev-vdW-DF2 force constants of an adsorbate by finite differences in our DFT code, 2 runs (105 atoms): 562 to 662 s each on 16 vCPUs (AMD EPYC)."]}